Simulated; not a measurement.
{"material": "amorphous Si₈₃Zr₁₇ oxynitride with 16% N", "family": "silicate glasses and oxynitrides", "design": {"base": "Si", "second": "Zr", "second_percent": 17, "third": null, "third_percent": 0, "fourth": null, "fourth_percent": 0, "nitrogen": 16}, "nominal_atomic_percent": {"N": 10.39, "O": 54.55, "Si": 29.1, "Zr": 5.96}, "method": "One cell of this glass, which learned potentials quenched from the melt and DFT then relaxed. One cell's values scatter about the glass's. Springs kept the hot anions from pairing. So fast a quench leaves more disorder than a real glass has, and the composition may really crystallise or unmix. VASP then calculated the cells in r²SCAN+rVV10 at one k-point, without spin. A cell counts as relaxed if no force is over 0.15 eV/Å. A learned potential proposes how the ions follow a strain or a field, and directions in which it slides are pinned. That can leave one cell's modulus a fifth too high. The moduli are Voigt's averages, an upper bound. Neighbours are counted within 1.32 times the cation's usual distance to its three nearest anions, and their means are over the cations. The mean bond length averages each kind of bond's median. The formation energy is from the elements' crystals and molecules, whose runs had their own cutoff and k-meshes, with no correction. The electrons' responses are plain r²SCAN's. The spectrum is of independent electrons on a finer mesh, with the empty bands raised by HSE06's shift. Tauc's line is fitted where α is 30,000 to 200,000 per cm, and no gap is given where it ends well below the cells' lowest transitions. The index is at 633 nm, from ε∞ in a finite field, with that spectrum's dispersion.", "check_against_measurements": {"summary": "Against measurements on dense films and bulk glasses of oxides and oxynitrides, this method's mean error, and its root-mean-square error in a change, were: density 1% low and 5% (45 cases); Young's modulus 18% low and 21% (29 cases); index 1% high and 3% (34 cases); dielectric constant κ 3% low and 37% (76 cases); Tauc gap 13% low and 23% (31 cases, and 1 with no value). Over amorphous materials of all sorts, they were 1% high and 2% for 50 bond lengths, and 1% high and 13% for 53 coordination numbers. No formation energy or thermal conductivity was compared.", "properties": {"density": {"bar": "met", "least_change_taken_as_resolved": "12%"}, "Young's modulus": {"bar": "missed, with an error in a change of 21% (23% among films), against a bar of 11% and 64% for predicting no change", "least_change_taken_as_resolved": "26%"}, "refractive index": {"bar": "missed, with an error in a change of 4.1% among films, against a bar of 3.5% and 19% for predicting no change", "least_change_taken_as_resolved": "7%"}, "dielectric constant κ": {"bar": "missed, with an error in a change of 37% (45% among films), against a bar of 15% and 90% for predicting no change", "least_change_taken_as_resolved": "57%"}, "Tauc gap": {"bar": "missed, with an error in a change of 23%, against a bar of 9% and 39% for predicting no change", "least_change_taken_as_resolved": "26%"}, "mean bond length": {"bar": "missed, with an error in a change of 2.7% among films, against a bar of 2% and 22% for predicting no change", "least_change_taken_as_resolved": "4%"}, "mean coordination number": {"bar": "missed, with an error in a change of 13% (15% among films), against a bar of 10% and 69% for predicting no change", "least_change_taken_as_resolved": "17%"}}}, "atoms_in_the_cell": {"N": 10, "O": 53, "Si": 29, "Zr": 5}, "density_g_per_cm3": 2.816, "youngs_modulus_gpa": 89.954, "mean_coordination": 4.353, "mean_bond_length_angstrom": 1.756, "formation_energy_ev_per_atom": -2.67, "static_dielectric_constant": 5.975, "refractive_index": 1.666, "tauc_gap_ev": 4.03, "bulk_modulus_gpa": 48.706, "shear_modulus_gpa": 37.727, "electronic_dielectric_constant": 2.711, "hse06_gap_between_levels_at_gamma_ev": 2.97, "failures": [], "structure_from_the_learned_potential": {"cubic_cell_side_angstrom": 11.075, "positions_angstrom": {"N": [[9.589, 4.518, 8.054], [1.06, 4.168, 6.451], [2.814, 10.967, 1.725], [10.296, 10.94, 5.137], [1.445, 1.498, 10.782], [8.507, 5.855, 10.418], [9.389, 1.581, 7.181], [0.996, 1.415, 5.903], [9.934, 7.17, 8.332], [3.582, 2.538, 5.939]], "O": [[0.783, 3.807, 1.135], [9.151, 8.307, 5.309], [8.517, 6.671, 3.306], [1.232, 9.78, 6.666], [7.774, 10.67, 4.638], [3.981, 1.564, 10.15], [3.048, 8.63, 8.2], [5.263, 4.767, 6.386], [7.198, 7.482, 1.166], [9.34, 9.336, 2.975], [6.112, 7.694, 3.585], [8.969, 0.327, 9.504], [10.06, 3.062, 5.081], [7.46, 2.6, 2.745], [0.153, 9.243, 9.907], [0.433, 4.859, 3.774], [5.655, 3.071, 1.305], [3.31, 4.869, 4.785], [2.83, 8.978, 10.843], [1.778, 6.67, 9.793], [4.163, 6.826, 9.8], [9.968, 2.387, 10.955], [2.25, 10.959, 8.956], [3.859, 0.57, 4.133], [3.956, 9.106, 3.577], [0.696, 3.902, 9.703], [9.762, 9.702, 7.843], [7.226, 5.877, 8.012], [7.445, 6.007, 5.497], [1.699, 10.265, 4.133], [7.97, 2.658, 9.174], [0.177, 7.447, 2.996], [5.784, 0.963, 5.866], [5.434, 3.434, 4.075], [3.086, 4.632, 11.038], [6.474, 5.293, 2.526], [1.241, 6.9, 7.197], [3.516, 10.931, 6.666], [7.484, 10.681, 7.268], [2.19, 5.802, 2.2], [0.293, 9.686, 1.563], [5.77, 9.444, 5.564], [2.921, 5.059, 8.22], [8.495, 8.625, 10.107], [10.084, 5.94, 5.534], [7.509, 3.565, 6.709], [2.216, 2.334, 8.166], [5.574, 0.639, 1.797], [3.095, 3.176, 2.096], [9.78, 7.633, 0.945], [4.357, 7.42, 5.633], [1.759, 6.929, 4.773], [7.672, 1.313, 0.388]], "Si": [[9.874, 8.711, 9.274], [8.897, 0.067, 7.915], [6.844, 5.051, 6.685], [9.143, 9.865, 4.452], [5.027, 8.401, 4.558], [10.967, 4.438, 5.224], [4.181, 0.973, 5.649], [8.67, 1.723, 10.297], [10.336, 1.583, 5.767], [1.972, 2.683, 6.603], [2.581, 10.071, 7.653], [7.024, 6.807, 2.603], [0.437, 2.873, 10.929], [2.528, 1.458, 9.468], [6.248, 3.736, 2.716], [4.437, 3.852, 5.254], [8.431, 7.31, 0.088], [6.695, 1.734, 1.555], [2.934, 7.919, 9.697], [3.096, 5.574, 9.744], [10.447, 8.501, 2.084], [6.696, 10.71, 5.853], [8.674, 3.11, 7.769], [8.756, 6.684, 4.879], [2.288, 4.376, 1.409], [8.698, 5.824, 8.802], [3.106, 10.461, 3.276], [0.929, 10.864, 5.376], [1.207, 6.27, 3.41]], "Zr": [[1.449, 10.37, 0.176], [3.829, 1.57, 1.127], [2.976, 6.179, 6.224], [10.851, 8.014, 6.701], [0.482, 5.249, 8.341]]}}, "structure_relaxed_by_dft": {"cubic_cell_side_angstrom": 11.002, "positions_angstrom": {"N": [[9.508, 4.461, 7.933], [1.05, 4.167, 6.413], [2.756, 10.933, 1.707], [10.239, 10.86, 5.048], [1.462, 1.53, 10.742], [8.517, 5.804, 10.294], [9.298, 1.545, 7.099], [0.979, 1.404, 5.859], [9.896, 7.079, 8.164], [3.538, 2.547, 5.871]], "O": [[0.771, 3.813, 1.206], [9.075, 8.247, 5.245], [8.489, 6.591, 3.245], [1.249, 9.688, 6.61], [7.709, 10.628, 4.636], [3.979, 1.578, 10.077], [3.083, 8.583, 8.188], [5.158, 4.779, 6.311], [7.169, 7.452, 1.106], [9.181, 9.277, 2.913], [6.112, 7.632, 3.57], [9.017, 0.304, 9.448], [9.982, 3.039, 5.011], [7.412, 2.55, 2.716], [0.244, 9.102, 9.765], [0.393, 4.879, 3.739], [5.62, 3.024, 1.258], [3.22, 4.89, 4.716], [2.855, 8.95, 10.829], [1.799, 6.62, 9.81], [4.182, 6.778, 9.802], [9.89, 2.349, 10.977], [2.215, 10.906, 8.91], [3.839, 0.56, 4.107], [3.96, 9.032, 3.496], [0.663, 3.88, 9.692], [9.757, 9.622, 7.723], [7.144, 5.858, 7.934], [7.37, 5.923, 5.418], [1.706, 10.147, 4.1], [7.925, 2.6, 9.134], [0.201, 7.531, 3.007], [5.756, 0.977, 5.862], [5.393, 3.44, 4.019], [3.077, 4.588, 0.042], [6.437, 5.256, 2.441], [1.322, 6.857, 7.291], [3.495, 10.882, 6.644], [7.423, 10.569, 7.281], [2.185, 5.844, 2.251], [0.183, 9.731, 1.5], [5.724, 9.369, 5.551], [2.954, 5.003, 8.219], [8.514, 8.556, 9.982], [9.999, 5.902, 5.506], [7.377, 3.509, 6.682], [2.183, 2.343, 8.111], [5.488, 0.602, 1.815], [3.076, 3.185, 2.195], [9.751, 7.537, 0.933], [4.273, 7.378, 5.574], [1.573, 6.921, 4.903], [7.601, 1.209, 0.378]], "Si": [[9.881, 8.602, 9.113], [8.871, 0.029, 7.862], [6.749, 5.008, 6.626], [9.055, 9.798, 4.405], [5.001, 8.34, 4.516], [10.876, 4.414, 5.189], [4.16, 0.986, 5.618], [8.631, 1.669, 10.256], [10.25, 1.556, 5.694], [1.942, 2.681, 6.549], [2.57, 10.001, 7.621], [7.0, 6.767, 2.539], [0.421, 2.871, 10.932], [2.518, 1.482, 9.409], [6.218, 3.704, 2.662], [4.354, 3.856, 5.154], [8.415, 7.252, 0.039], [6.637, 1.662, 1.545], [2.951, 7.877, 9.693], [3.111, 5.528, 9.743], [10.339, 8.497, 2.041], [6.645, 10.637, 5.861], [8.582, 3.057, 7.706], [8.672, 6.636, 4.827], [2.274, 4.386, 1.494], [8.642, 5.793, 8.673], [3.099, 10.385, 3.233], [0.937, 10.788, 5.321], [1.162, 6.303, 3.44]], "Zr": [[1.426, 10.321, 0.145], [3.773, 1.597, 1.122], [2.982, 6.103, 6.272], [10.92, 7.873, 6.499], [0.445, 5.211, 8.33]]}}, "run_times": ["melt and quench on the learned potential PET-MAD-S 1.6 (with VASP's single points, to correct its pressure), 6 runs (97 to 100 atoms): 4,090 to 4,851 s each on 4 vCPUs (Intel Xeon).", "r²SCAN+rVV10 relaxation in VASP, 6 runs (97 to 100 atoms): 216 to 1,030 s each on 16 vCPUs (AMD EPYC, Intel Xeon).", "r²SCAN response to a field in VASP, 4 runs (97 to 100 atoms): 835 to 1,590 s each on 16 vCPUs (AMD EPYC, Intel Xeon).", "r²SCAN+rVV10 force constants in VASP, 4 runs (97 to 100 atoms): 468 to 809 s each on 16 vCPUs (AMD EPYC).", "r²SCAN+rVV10 elastic constants in VASP, 6 runs (97 to 100 atoms): 636 to 1,233 s each on 16 vCPUs (AMD EPYC, Intel Xeon).", "HSE06 levels in VASP, 4 runs (97 to 100 atoms): 99 to 171 s each on 16 vCPUs (Intel Xeon).", "r²SCAN optical spectrum in VASP, 4 runs (97 to 100 atoms): 417 to 879 s each on 16 vCPUs (AMD EPYC, Intel Xeon).", "r²SCAN response to a field in VASP (again, by damped steps, as the Born charges had missed their sum rule), 2 runs (97 atoms): 1,877 to 2,568 s each on 16 vCPUs (AMD EPYC, Intel Xeon)."]}